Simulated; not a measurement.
{"formula": "BaBeUS4", "space_group": "P2_1/m", "property": "magnetic ground state among collinear orders", "method": {"name": "r²SCAN", "program": "dft", "known_error": "On compounds of Ce, Yb and the actinides in our tests, it told rightly whether a magnet has a net moment or is an antiferromagnet in 29 of 41, and gave moments to 30 of 43 that have no magnetic order. Its competing phases and elements may have used any of our builds. Put on one zero, their energies agreed within 0.13 meV per atom in nine of ten, but about one magnetic run in fifty ended in another state."}, "notes": ["The moments are spins alone, and a site's is that within a sphere whose radius is about 0.4 of its atom's shortest bond.", "A label such as S2 counts that element's sites, in the structure's order.", "The values with spin–orbit coupling rest on a further run, with no atom moved and the spins started along c. All the others leave it out. A small change in an actinide's spin doesn't show that the coupling matters little.", "A partly filled 5f shell has several states in r²SCAN, and a calculation can end in one that is up to 0.1 eV per atom above the lowest, with another gap and another ranking of the magnetic orders.", "The moments on uranium are the spins alone, without the orbital moment, which opposes the spin and is usually as large or larger. The real moments on uranium, and their order, may be quite different, or they may vanish.", "r²SCAN puts the filled 5f levels of uranium too high and the empty ones too low, so the real gap may be much wider than r²SCAN's."], "caution": "Some of these results are doubtful; see the notes after them.", "values": {"magnetic_order": "ferromagnetic", "kind_of_order_is_decided_in_this_method": false, "net_moment_μB_per_formula_unit": 2.0, "magnetisation_T": 0.14, "site_moments_μB": {"U": 1.92, "S2": -0.03}, "with_spin_orbit": {"sizes_of_spin_moments_μB": {"U": 1.82}, "net_spin_moment_μB_per_formula_unit": 1.91}, "without_it_on_the_same_k_points": {"sizes_of_spin_moments_μB": {"U": 1.92}, "net_spin_moment_μB_per_formula_unit": 2.0}, "list_of_orders": [{"order": "parallel spins", "energy_meV_per_magnetic_atom": 0}, {"order": "spins opposed in none of the U–U pairs at 4.24 Å, none at 4.92 Å, none at 6.22 Å, none at 6.45 Å and all at 7.87 Å", "energy_meV_per_magnetic_atom": 0.5}, {"order": "spins opposed in none of the U–U pairs at 4.24 Å, all at 4.92 Å, all at 6.22 Å, none at 6.45 Å and none at 7.87 Å", "energy_meV_per_magnetic_atom": 1.7}, {"order": "spins opposed in none of the U–U pairs at 4.24 Å, all at 4.92 Å, all at 6.22 Å, none at 6.45 Å and all at 7.87 Å", "energy_meV_per_magnetic_atom": 2.0}, {"order": "spins opposed in half of the U–U pairs at 4.24 Å, half at 4.92 Å, none at 6.22 Å, all at 6.45 Å and half at 7.87 Å", "energy_meV_per_magnetic_atom": 5.9}]}, "structure": {"cell": {"a": 6.223, "b": 6.452, "c": 8.459, "beta": 108.76}, "sites": [["Ba", "2e", 0.238, 0.25, 0.4345], ["Be", "2e", 0.7177, 0.25, 0.8209], ["U", "2e", 0.2659, 0.25, 0.9446], ["S", "2e", 0.9086, 0.25, 0.6549], ["S", "2e", 0.9238, 0.25, 0.071], ["S", "4f", 0.4938, 0.5016, 0.7812]], "relaxed_in": "r²SCAN", "starting_structure": "a calculated one from the Alexandria database"}, "ground_state": {"method": "r²SCAN", "program": "dft", "energy_above_hull_meV_per_atom": 33}, "notes_on_the_results": {"notes": ["A run with spin–orbit coupling can settle in several states, so it was started both afresh and from the saved density of a run without the coupling. The start from the density gives the values with the coupling, since it ended 69 meV per uranium atom below the fresh start, which had no gap, or one under 0.05 eV. These starts can't rule out a still lower state. Each run that read the density was on the DFT code, and its time includes a repeat of the run that saved it.", "By their coarse meshes of k-points, the list's energies can be several meV off.", "The magnetic order is undecided, since the lowest states are too close to rank with confidence. One of them has opposed spins and no net moment, and the values are for another. The pairs that S bridges at over 140° are U–S–U at 6.45 Å (141°).", "This is the lowest state found from 12 collinear starts. The list's distances and energies, per U, are from rougher runs with fewer k-points, on the structure relaxed from parallel spins. With the full k-points, and relaxed only where that promised a gain, the best other state lies 0.5 meV per U higher. In the rougher runs, an opposed order at +3.0 meV per U has a gap in r²SCAN that is 0.11 eV wider than parallel spins'. The list leaves out further states, from +3.0 up."]}}